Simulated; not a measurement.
{"formula": "RbCoCrF6", "space_group": "C2/m", "property": "magnetic ordering temperature, exchange couplings and magnons", "method": {"name": "r²SCAN+U (U = 2.3 eV on Co and 1 eV on Cr) fit to collinear orders' energies, with a classical Monte Carlo", "program": "The DFT code and UppASD 6.0.2", "known_error": "On oxides and fluorides with a U it was mostly too low, and came within a quarter of the measured ordering temperature for 7 of 9 in our first test but only 1 of 11 in a second, where it gave 0.1 to 2 times the measured one, and it was far too high for a ferromagnetic iodide."}, "notes": ["The couplings are from the energies of collinear orders, with the relaxed crystal held. 13 runs were made, in cells of up to 36 atoms. The k-meshes have 24 to 48 points.", "The Curie–Weiss temperature is much rougher than an ordering temperature, and can have the wrong sign where couplings compete.", "A coupling's neighbours are the number of such pairs that an atom of its first site has, on average.", "With the same couplings, quantum spins S would have mean-field and Curie–Weiss temperatures (S + 1)/S times as large as these classical ones.", "With a U the couplings and magnons may still be too strong. Classical spins order too low, which can hide that in the temperature.", "An element's sites are numbered as they come in the structure.", "The remaining notes are on the crystal's structure and ground state.", "In our tests on five chlorides and bromides, the gap in r²SCAN with a U was up to 1.5 eV too narrow. We have tested no fluoride, whose gap may be several eV too narrow.", "r²SCAN+U can choose the wrong magnetic order, or give one to a crystal that really has none.", "With a U, an order of the d orbitals can distort a crystal far more than it really does."], "caution": "The crystal's structure or ground state is in some doubt; see the notes after the results.", "structure": {"cell": {"a": 12.654, "b": 7.224, "c": 7.287, "beta": 124.94}, "sites": [["Rb", "4i", 0.3882, 0, 0.6457], ["Co", "4e", 0.25, 0.25, 0], ["Cr", "2a", 0, 0, 0], ["Cr", "2c", 0, 0, 0.5], ["F", "4i", 0.0596, 0, 0.3093], ["F", "4i", 0.3307, 0, 0.0737], ["F", "8j", 0.1227, 0.1894, 0.079], ["F", "8j", 0.1228, 0.1893, 0.6665]], "relaxed_in": "r²SCAN+U (U = 2.3 eV on Co and 1 eV on Cr)", "starting_structure": "a calculated one from the Materials Project"}, "values": {"curie_temperature_K": 12, "mean_field_temperature_K": 26, "curie_weiss_temperature_K": -33, "model_keeps_the_order": true, "magnon_bandwidth_meV": 6.4, "mean_spins_with_what_they_induce_μB": {"Co": 3.0, "Cr2": 3.0, "Cr1": 3.0}, "chief_couplings": [{"pair": "Co–Co", "distance_Å": 3.61, "neighbours": 2, "spins": "parallel", "J_meV": -0.82}, {"pair": "Co–Cr1", "distance_Å": 3.64, "neighbours": 2, "spins": "opposed", "J_meV": -2.58}, {"pair": "Cr2–Cr1", "distance_Å": 3.64, "neighbours": 2, "spins": "parallel", "J_meV": -0.47}, {"pair": "Co–Cr2", "distance_Å": 3.65, "neighbours": 2, "spins": "opposed", "J_meV": -1.1}]}, "ground_state": {"method": "r²SCAN+U", "program": "dft", "energy_above_hull_meV_per_atom": 0, "magnetic_order": "ferrimagnetic"}, "notes_on_the_results": {"notes": ["They are fitted to E = −Σ J e·e over pairs of unit vectors, so a positive J favours parallel spins. There are 7 couplings, out to 6.3 Å, which take in those of longer bonds. Of the couplings, 3 are too small to tell from none, and taken as none. The fit misses the energies by 0.03 meV per spin, where those energies span 7.4 meV per spin.", "All of one atom's couplings add up to: Co +5.72, Cr2 +3.46, Cr1 +9.38 meV. In such a sum each counts as positive where it favours this order. In the model, parallel spins lie 7.4 meV per spin above this order, with the structure held.", "In the model this order is stable against every small turn, so no spiral, canting or other order lies lower.", "The magnons are from linear spin-wave theory without anisotropy, and long waves travel at 1.8 km/s in the fastest direction and 0.87 in the slowest.", "The remaining notes are on the crystal's structure and ground state.", "The crystal's relaxation began in space group Imma with 18 atoms in the primitive cell, and didn't keep that symmetry.", "In rougher runs, whose k-points may differ, another magnetic order lies only 2.9 meV per Co or Cr atom above the one that is given, and has a gap in r²SCAN+U that is about 0.4 eV wider."]}, "run_times": {"this_property": ["r²SCAN+U single point, 4 runs (18 atoms, 48 k-points, spin-polarised): 30 to 44 s each on 4 vCPUs (Intel Xeon), summing to 2.6 min.", "r²SCAN+U single point, 9 runs (spin-polarised): from 16 s to 46 s (both of those: 36 atoms, 24 k-points) on 16 vCPUs, summing to 4.8 min.", "UppASD, classical Heisenberg Monte Carlo temperature scan with the model's ground state and spin waves (4 spins and 12 couplings per cell, supercells of some thousands of spins): 23 s on 16 vCPUs (AMD EPYC).", "Together these used 94 vCPU-minutes."]}}